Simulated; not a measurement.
{"material": "LaOs2Si2", "structure_type": "space group I4/mmm", "space_group": "I4/mmm (139)", "method": "Plane-wave PAW DFT, on a perfect, fully ordered crystal. r²SCAN, PBEsol and RPBE each relaxed it at 0 K within its space group, and searched its primitive cell for a lower electronic or magnetic state. Each keeps its own lattice. The main method is r²SCAN, whose lattice and moments any further method takes, with no such search. Spin–orbit coupling is left out unless it's named. The linearised Boltzmann equation was solved with harmonic phonons and their couplings from density-functional perturbation theory. It leaves out thermal expansion, anharmonicity, defects, and scattering by other electrons or by spins. A mean resistivity is that of the mean conductivity. A mean free path is the Fermi surface's ρλ over the resistivity, unless it's weighted by the current.", "lab_check": "This method missed its lab check. At room temperature the main method differed from the measured phonon-limited resistivities of 10 compounds by a factor of 1.6 on average (7 too low). Studies of one compound can differ by 70%. It differed from 16 less certain values, most of which include defects' resistance, by a factor of 1.9 on average (15 too low).", "conventional_cell_by_method": {"r²SCAN": {"a_A": 4.2327, "c_A": 10.0238}, "PBEsol": {"a_A": 4.1894, "c_A": 9.9568}, "RPBE": {"a_A": 4.2562, "c_A": 10.1296}}, "primitive_cell_in_r²SCAN": {"vectors_A": [[-2.1163, 2.1163, 5.0119], [2.1163, -2.1163, 5.0119], [2.1163, 2.1163, -5.0119]], "fractional_sites": [["La", 0.0, 0.0, 0.0], ["Os", 0.75, 0.25, 0.5], ["Os", 0.25, 0.75, 0.5], ["Si", 0.3613, 0.3613, 0.0], ["Si", 0.6387, 0.6387, 0.0]]}, "by_method": {"r²SCAN": {"resistivity_uohm_cm": {"295 K": {"along a": 27.0, "along c": 11.2, "mean": 18.4}, "373 K": {"along a": 35.0, "along c": 14.7, "mean": 24.0}, "673 K": {"along a": 65.1, "along c": 28.0, "mean": 45.2}}, "at_295_K": {"mean_free_path_nm": {"along a": 8.46, "along c": 8.92}, "current_weighted_mean_free_path_nm": {"along a": 9.03, "along c": 9.4}}, "on_the_0_K_Fermi_surface": {"electron_phonon_coupling": 0.262, "transport_coupling": {"along a": 0.284, "along c": 0.295}, "log_mean_phonon_meV": 17.3, "squared_plasma_energy_eV2": {"along a": 11.8, "along c": 29.8}}}, "PBEsol": {"resistivity_uohm_cm": {"295 K": {"along a": 24.2, "along c": 10.5, "mean": 16.8}, "373 K": {"along a": 31.1, "along c": 13.6, "mean": 21.7}, "673 K": {"along a": 57.8, "along c": 25.6, "mean": 40.7}}, "at_295_K": {"mean_free_path_nm": {"along a": 8.1, "along c": 8.59}, "current_weighted_mean_free_path_nm": {"along a": 8.66, "along c": 9.19}}, "on_the_0_K_Fermi_surface": {"electron_phonon_coupling": 0.287, "transport_coupling": {"along a": 0.298, "along c": 0.304}, "log_mean_phonon_meV": 16.9, "squared_plasma_energy_eV2": {"along a": 13.0, "along c": 31.4}}}, "RPBE": {"resistivity_uohm_cm": {"295 K": {"along a": 26.9, "along c": 12.2, "mean": 19.2}, "373 K": {"along a": 34.9, "along c": 15.9, "mean": 25.0}, "673 K": {"along a": 65.9, "along c": 30.4, "mean": 47.4}}, "at_295_K": {"mean_free_path_nm": {"along a": 7.62, "along c": 8.13}, "current_weighted_mean_free_path_nm": {"along a": 8.1, "along c": 8.58}}, "on_the_0_K_Fermi_surface": {"electron_phonon_coupling": 0.274, "transport_coupling": {"along a": 0.29, "along c": 0.306}, "log_mean_phonon_meV": 16.3, "squared_plasma_energy_eV2": {"along a": 11.7, "along c": 27.5}}}, "r²SCAN with spin–orbit coupling": {"resistivity_uohm_cm": {"295 K": {"along a": 30.0, "along c": 13.2, "mean": 21.1}, "373 K": {"along a": 39.0, "along c": 17.3, "mean": 27.5}, "673 K": {"along a": 73.8, "along c": 33.2, "mean": 52.4}}, "at_295_K": {"mean_free_path_nm": {"along a": 7.44, "along c": 8.0}, "current_weighted_mean_free_path_nm": {"along a": 7.95, "along c": 8.39}}, "on_the_0_K_Fermi_surface": {"electron_phonon_coupling": 0.288, "transport_coupling": {"along a": 0.3, "along c": 0.315}, "log_mean_phonon_meV": 17.2, "squared_plasma_energy_eV2": {"along a": 11.1, "along c": 26.6}}}}, "mean_resistivity_at_295_K": {"range_across_methods_as_percent_of_their_mean": 22.0, "over_copper's_in_the_same_functional": {"r²SCAN": 11.1, "PBEsol": 10.4, "RPBE": 10.3, "r²SCAN with spin–orbit coupling": 12.7}}, "convergence_in_r²SCAN_at_295_K": {"meshes": {"electrons": [20, 20, 20], "phonons": [4, 4, 4], "scattering": [16, 16, 16]}, "compared_with": {"electrons": [30, 30, 30], "phonons": [6, 6, 6], "scattering": [24, 24, 24]}, "largest_change_of_the_resistivity_along_an_axis_percent": 0.0}, "run_times": ["r²SCAN relaxation of the crystal, with a search for lower electronic states, in the DFT code (5 atoms): 429 s on 32 vCPUs (Intel Xeon).", "PBEsol relaxation of the crystal, with a search for lower electronic states, in the DFT code (5 atoms): 363 s on 32 vCPUs (AMD EPYC).", "RPBE relaxation of the crystal, with a search for lower electronic states, in the DFT code (5 atoms): 237 s on 32 vCPUs (AMD EPYC 9755).", "r²SCAN phonons and phonon-limited resistivity, in the DFT code, 2 runs (5 atoms): 1,314 to 2,305 s each on 32 vCPUs (AMD EPYC, Intel Xeon).", "PBEsol phonons and phonon-limited resistivity, in the DFT code, 2 runs (5 atoms): 957 to 1,748 s each on 32 vCPUs (Intel Xeon).", "RPBE phonons and phonon-limited resistivity, in the DFT code (5 atoms): 118 s on one H100.", "r²SCAN with spin–orbit coupling phonons and phonon-limited resistivity, in the DFT code (5 atoms): 15,564 s on 32 vCPUs (AMD EPYC).", "RPBE phonons and phonon-limited resistivity, in the DFT code (5 atoms): 1,449 s on 32 vCPUs (AMD EPYC 9755).", "r²SCAN with spin–orbit coupling phonons and phonon-limited resistivity, in the DFT code (5 atoms): 604 s on one H100.", "r²SCAN phonons and phonon-limited resistivity, in the DFT code (5 atoms): 875 s on one H100."]}